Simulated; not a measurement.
{"formula": "Sc5Bi4Te", "space_group": "I4/m", "property": "surface energy and work function", "of": {"face": "(1 0 0)", "terminations": ["ScTe, with ScBi at 0.95 Å beneath it as cut", "ScBi, with ScBi at 0.93 Å, ScBi at 1.88 Å and ScBi at 2.82 Å beneath it as cut"]}, "method": {"name": "r²SCAN+rVV10 on a slab", "program": "dft", "known_error": "In our r²SCAN tests, work functions were 0.2 eV too low on average and up to 0.7 (37 faces of 16 crystals), and five elements' mean surface energies within 21% of measurement; compounds' are untested."}, "notes": ["The surface stress is rough: in our test on one face of a metal, it went from 0.8 to 1.9 N/m with the mesh and the thickness.", "The cut breaks 10.7 Sc–Bi (2.97 to 2.99 Å) and 3.6 Sc–Te (2.99 Å) bonds per nm², for the two new faces together.", "The slab's two sides differ, so its energy and stress are their means, and any pair of numbers is in the order of the terminations.", "The slab is bare and stoichiometric. A learned potential (PET-OMat) chose its cut and starting positions, from which r²SCAN+rVV10 relaxed it, with its middle held. A reconstruction may have been missed, and no other thickness was tried.", "The values leave out spin–orbit coupling."], "structure": {"cell": {"a": 9.421, "c": 5.958}, "sites": [["Sc", "2a", 0, 0, 0], ["Sc", "8h", 0.1986, 0.3992, 0], ["Bi", "8h", 0.1, 0.7006, 0], ["Te", "2b", 0, 0, 0.5]], "relaxed_in": "r²SCAN+rVV10", "starting_structure": "a calculated one from the Alexandria database", "slab": {"atoms": 30, "thickness_A": 14.1, "surface_cell": {"a": 5.96, "b": 9.42, "gamma": 90.0}}}, "values": {"mean_surface_energy_J_per_m2": 0.84, "work_function_eV": [3.42, 3.99], "mean_tensile_surface_stress_averaged_over_directions_N_per_m": 0.9, "outer_atoms_move_out_from_slab_middle_A": [{"Sc": -0.29, "Te": 0.09}, {"Sc": -0.22, "Bi": 0.18}]}, "ground_state": {"method": "r²SCAN+rVV10", "program": "dft", "energy_above_hull_meV_per_atom": 8, "magnetic_order": "none"}, "notes_on_the_results": {"notes": ["Another cut of this face gives 0.83 J/m²."]}, "run_times": {"this_property": ["The learned potential PET-OMat, first guess at the structure, which DFT may not use (10 atoms): 12 s on 4 vCPUs (AMD EPYC).", "The learned potential PET-OMat, screening and relaxations of candidate slabs, 4 runs (at most 112 atoms): from 43 s (1 face) to 5.4 min (14 faces) on 16 vCPUs (AMD EPYC), summing to 8.2 min.", "r²SCAN+rVV10 relaxation in a fixed cell (40 atoms, 21 k-points, cell with vacuum, 4 steps): 52 s on 16 vCPUs (AMD EPYC).", "r²SCAN+rVV10 single point (40 atoms, 40 k-points, cell with vacuum): 92 s on 16 vCPUs (Intel Xeon).", "r²SCAN+rVV10 single point (10 atoms, 880 k-points): 2.1 min on 4 vCPUs (Intel Xeon Platinum 8488C).", "r²SCAN+rVV10 relaxation in a fixed cell (20 atoms, 49 k-points, cell with vacuum, 5 steps): 5 s on one H100 GPU.", "r²SCAN+rVV10 relaxation in a fixed cell, 3 runs (cell with vacuum): from 41 s (40 atoms, 21 k-points, 4 steps) to 1.9 min (60 atoms, 14 k-points, 5 steps) on 16 vCPUs (AMD EPYC), summing to 3.5 min.", "r²SCAN+rVV10 single point, 4 runs: from 40 s (10 atoms, 10×10×10 k-mesh) to 2.4 min (20 atoms, 100 k-points, cell with vacuum) on 4 vCPUs, summing to 7.4 min.", "r²SCAN+rVV10 single point, 3 runs: from 1.7 min (60 atoms, 30 k-points, cell with vacuum) to 2.4 min (40 atoms, 50 k-points, cell with vacuum) on 16 vCPUs, summing to 6.2 min.", "r²SCAN+rVV10 single point (20 atoms, 420 k-points): 6 s on one H100 GPU.", "Together these used 6.1 vCPU-hours and 11 s of an H100.", "These runs were for 5 cuts of its faces together."]}}